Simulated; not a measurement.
{"material": "amorphous Hf₅₉Ta₂₂Al₁₉ oxide", "nominal_atomic_percent": {"Al": 6.3, "Hf": 19.57, "O": 66.83, "Ta": 7.3}, "how_its_cells_were_made": "The learned potential PET-MAD-S 1.6 cooled 6 melts of about 102 atoms (starting temperature 4200 to 4500 K) at 92 to 99 K/ps, with its pressure corrected to DFT's, to 45% of their starting temperature, and then to 300 K in a few ps. VASP, in r²SCAN+rVV10 without spin, then relaxed each glass's atoms and volume at 0 K. Springs kept the hot anions from pairing. So fast a quench leaves more disorder than a real glass has, and the composition may really crystallise or unmix.", "cells": 6, "density": {"method": "The volume that VASP's r²SCAN+rVV10 gave after the learned potential's quench.", "known_error": "It was 4% from the measured density (root mean square) in 45 oxide glasses and dense films.", "g_per_cm3": 8.29}, "thermal_conductivity": {"method": "Calculated by the harmonic theory of Allen and Feldman, in r²SCAN+rVV10 without spin, by our plane-wave PAW DFT code. That relaxed each cell's atoms again at its volume, to 0.003 eV/Å, and found its force constants by perturbation theory, at 500 eV and Γ. They were interpolated to 4×4×4 wavevectors, with the long-ranged forces of the Born charges. A mode's diffusivity sums its couplings to the others by the heat flux, and we gave that sum's delta function a Gaussian's standard deviation of 1.2 meV, which is four spacings of the lower half of the modes. The modes have Bose–Einstein statistics, and the structure is frozen at every temperature. Anharmonicity, the long free paths of sound waves, any electrons' heat and a film's interfaces are left out.", "known_error": "It usually reads low, and it failed its check on films. For about 55 bulk oxide glasses at room temperature, it gave a median 0.8 of the measured value, and 0.65 to 1.1 for eight in ten. About a quarter of those were measured as diffusivities, which we multiplied by our own heat capacities. For 19 oxide and nitride films the median was 0.8 too, but that range was 0.5 to 1.6, and it predicted the changes between one laboratory's films no better than assuming none. In–Zn and In–Ga–Zn oxides read 0.45 to 0.75, and no oxide of Hf or Zr could be checked. Other temperatures are nearly unchecked, and the cold values can be much lower still, as Si₃N₄'s was at 100 K.", "numerical_tests": "In tests on three to fourteen oxide cells each, other k-points, a higher cutoff or HSE06 moved the value at 300 K by under 2%. Twice the atoms moved Al₂O₃'s by 2%, and SiO₂'s by −1 ± 8%. VASP's force constants, with our own sum, agreed within 3% in two cells.", "at_300_k_w_per_m_k": 0.814, "its_standard_error_over_the_cells": 0.02, "by_cell_at_300_k_w_per_m_k": {"1": 0.775, "2": 0.824, "3": 0.832, "4": 0.817, "5": 0.869, "6": 0.766}, "thermal_diffusivity_at_300_k_mm2_per_s": 0.325, "by_temperature_w_per_m_k": {"100 K": 0.378, "150 K": 0.532, "200 K": 0.654, "250 K": 0.746, "300 K": 0.814, "400 K": 0.901, "500 K": 0.95, "600 K": 0.981}}, "minimum_thermal_conductivity": {"method": "Cahill and Pohl's formula, for comparison, with the speeds of sound from Voigt's averages of VASP's r²SCAN+rVV10 elastic constants. For those a learned potential proposed how the ions follow a strain.", "known_error": "For about 75 oxides and nitrides, the value at 300 K was a median 1.0 times the measured one, and 0.7 to 1.6 for eight in ten. Such cells' Young's moduli average about a fifth under the measured ones, so the speeds are probably a tenth low.", "longitudinal_and_transverse_speeds_km_per_s": [4.89, 2.66], "at_300_k_w_per_m_k": 0.96, "at_high_temperature_w_per_m_k": 1.1}, "thermodynamics": {"method": "Our harmonic sums over the same r²SCAN+rVV10 modes of our DFT code, at constant volume.", "known_error": "They weren't checked against measurements. They leave out anharmonicity, expansion, the glass transition and the configurational entropy.", "heat_capacity_j_per_g_k": {"100 K": 0.121, "150 K": 0.184, "200 K": 0.234, "250 K": 0.273, "300 K": 0.302, "400 K": 0.34, "500 K": 0.362, "600 K": 0.376}, "vibrational_entropy_at_300_k_j_per_k_and_mole_of_atoms": 18.9, "zero_point_energy_mev_per_atom": 72.7}, "vibrations": {"method": "Our sums over the same harmonic r²SCAN+rVV10 modes and Allen–Feldman diffusivities of our DFT code, with the cells pooled. A participation ratio is 1 where all atoms share a mode's energy equally.", "known_error": "They weren't checked against measurements. In four cells of various glasses, VASP's wavenumbers agreed within about 5 cm⁻¹ (root mean square). So small a cell describes the lowest band poorly, and overstates a localised mode's participation ratio.", "columns": ["per cent of the modes", "their mean diffusivity in mm²/s", "per cent of the conductivity at 300 K", "their mean participation ratio at Γ", "per cent of the infrared intensity at Γ, by the Born charges of every cell"], "by_wavenumber_per_cm": {"0 to 100": [9.1, 0.516, 19.5, 0.21, 0.8], "100 to 200": [17.3, 0.339, 23.6, 0.28, 4.3], "200 to 300": [14.5, 0.28, 15.2, 0.36, 15.0], "300 to 400": [13.8, 0.297, 13.7, 0.37, 21.1], "400 to 500": [13.4, 0.293, 11.4, 0.34, 18.9], "500 to 600": [11.5, 0.279, 7.8, 0.29, 16.0], "600 to 700": [8.2, 0.294, 4.8, 0.26, 11.4], "700 to 800": [6.4, 0.287, 2.9, 0.23, 6.6], "800 to 900": [4.4, 0.181, 1.0, 0.13, 4.1], "900 to 1000": [1.3, 0.069, 0.1, 0.04, 1.7], "1000 to 1100": [0.1, 0.049, 0.0, 0.02, 0.2]}}, "dielectric_response": {"method": "Perturbation theory in r²SCAN+rVV10 by our DFT code, on a shifted 2×2×2 mesh, with the ions' part from the harmonic modes at Γ. One soft mode can dominate that part in a cell, so these are medians over every cell.", "known_error": "These weren't themselves checked against measurements. In 356 oxide cells both constants were a median 2% above those of a method in VASP, whose static constant erred by about 25% against measured oxides. That one was 1.6 to 1.8 times too high for five of nine films with much La or Zr, and only 0.4 to 0.6 of the four highest measured constants, those of Nb₂O₅, SrTa₂O₆, LaLuO₃ and a bismuth borate.", "electronic_dielectric_constant": 4.18, "static_dielectric_constant": 17.9, "mean_born_charges_e": {"Al": 3.05, "Hf": 5.02, "O": -2.39, "Ta": 5.81}}, "run_times": ["r²SCAN+rVV10 relaxation, perturbation theory with a field and Allen–Feldman sums in our DFT code, 6 runs (102 to 103 atoms): 510 to 812 s each on 16 vCPUs (AMD EPYC)."]}